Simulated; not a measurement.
{"formula": "Pd12InSn3", "space_group": "P4/mmm", "property": "electric field gradients and quadrupole couplings", "method": {"name": "r²SCAN", "program": "our DFT code", "known_error": "In our tests on 74 crystals, 83 quadrupole couplings of various elements lay typically 10% from the measured ones, and within 25% four times in five, though small ones can be far off."}, "notes": ["The gradients are for atoms at rest. Vzz is the tensor's principal value of largest size. A coupling is the size of eQVzz/h, for the isotope's tabulated quadrupole moment Q (Stone, IAEA, INDC(NDS)-0833, 2021). A site's number counts its element's sites in the structure's order.", "Spin–orbit coupling is left out, which can move the gradients at and beside In and Sn. In our tests it moved some heavy elements' by next to nothing, and Bi's in Bi₂Se₃ by over half."], "caution": "Some of these results are doubtful; see the notes after them.", "values": {"sites": {"Pd1": {"Vzz_1e21_V_per_m2": -6.01, "asymmetry": 0.0, "isotope": "105Pd", "quadrupole_coupling_size_MHz": 96.0, "highest_NQR_line_MHz": 28.8}, "Pd2": {"Vzz_1e21_V_per_m2": -7.96, "asymmetry": 0.0, "isotope": "105Pd", "quadrupole_coupling_size_MHz": 127, "highest_NQR_line_MHz": 38.1}, "Pd3": {"Vzz_1e21_V_per_m2": -7.64, "asymmetry": 0.0, "isotope": "105Pd", "quadrupole_coupling_size_MHz": 122, "highest_NQR_line_MHz": 36.6}, "Pd4": {"Vzz_1e21_V_per_m2": -6.45, "asymmetry": 0.07, "isotope": "105Pd", "quadrupole_coupling_size_MHz": 103, "highest_NQR_line_MHz": 30.9}, "Pd5": {"Vzz_1e21_V_per_m2": -8.18, "asymmetry": 0.03, "isotope": "105Pd", "quadrupole_coupling_size_MHz": 130, "highest_NQR_line_MHz": 39.1}, "In": {"Vzz_1e21_V_per_m2": 0.79, "asymmetry": 0.0, "Vzz_axis": "along c", "isotope": "115In", "quadrupole_coupling_size_MHz": 14.8, "highest_NQR_line_MHz": 2.47}, "Sn1": {"Vzz_1e21_V_per_m2": null}, "Sn2": {"Vzz_1e21_V_per_m2": -0.27, "asymmetry": 0.0}}}, "structure": {"cell": {"a": 4, "c": 16.01}, "sites": [["Pd", "1a", 0, 0, 0], ["Pd", "1b", 0, 0, 0.5], ["Pd", "2g", 0, 0, 0.2511], ["Pd", "4i", 0, 0.5, 0.126], ["Pd", "4i", 0, 0.5, 0.3752], ["In", "1c", 0.5, 0.5, 0], ["Sn", "1d", 0.5, 0.5, 0.5], ["Sn", "2h", 0.5, 0.5, 0.2487]], "relaxed_in": "r²SCAN", "starting_structure": "a calculated one from the Alexandria database"}, "ground_state": {"method": "r²SCAN", "program": "our DFT code", "energy_above_hull_meV_per_atom": 10, "magnetic_order": "none"}, "notes_on_the_results": {"notes": ["In 10²¹ V/m², Vzz comes out as −0.09 (asymmetry 0.00) at Sn1. That isn't given as a value, since it changes much with the k-points.", "At In, a coarser mesh of k-points changes the gradient by 8%.", "By Löwdin's projections, In's p orbital along the axis of Vzz holds 0.67 electrons, and the two across it 0.67 each on average. These counts move charge from anions to cations, so they compare only between sites with like neighbours, and to about 0.03 electron. In our tests an imbalance of under 0.2 electron followed the gradient poorly.", "The gradient at Pd1, Pd2, Pd3, Pd4 and Pd5 is what is left of large parts that cancel. In our repeats of gradients over 0.3 × 10²¹ V/m² that passed our other checks, our DFT code's and VASP's sizes differed by over a quarter at 3 of 36 sites of Pd and 12 of 55 of Pt.", "At Pd1, Pd2, Pd3, Pd4, Pd5 and Sn2, a coarser mesh of k-points may change the gradient by up to a quarter, or by 0.04 × 10²¹ V/m² where it is small."]}, "run_times": {"this_property": ["Our DFT code, r²SCAN single point with electric field gradients (16 atoms, 726 k-points): 11 s on 16 vCPUs (AMD EPYC).", "Our DFT code, r²SCAN single point with electric field gradients (16 atoms, 324 k-points): 85 s on 4 vCPUs (Intel Xeon).", "Our DFT code, r²SCAN single point (16 atoms, 864 k-points): 29 s on 16 vCPUs (AMD EPYC).", "Together these used 16 vCPU-minutes."]}}